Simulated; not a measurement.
{"formula": "SrAg2GaAl", "space_group": "Imm2", "property": "plasma frequency and Fermi velocity", "method": {"name": "r²SCAN", "program": "The DFT code and BoltzTraP2 26.3.1", "known_error": "In our tests on 28 metals, its plasma frequencies missed the measured ones by 13% in the median and were mostly too high, most of all in the magnets Fe and FeSn, at 1.7 and 2.6 times the measured."}, "notes": ["BoltzTraP2 interpolated the bands from 322 irreducible k-points. The sums over the Fermi surface are at 300 K, without spin–orbit coupling. The plasma frequency is Drude's, unscreened. All electrons are taken to have one mean free path λ, which isn't calculated. Correlations that make electrons heavier are left out."], "values": {"plasma_frequency_eV": 5.05, "rms_fermi_velocity_1e5_m_per_s": 8.18, "resistivity_times_mean_free_path_1e-16_ohm_m2": 16.5, "lowest_plasma_frequency_eV": 4.62, "highest_plasma_frequency_eV": 5.37, "resistivity_times_mean_free_path_along_best_axis_1e-16_ohm_m2": 14.5, "resistivity_times_mean_free_path_along_worst_axis_1e-16_ohm_m2": 18.4}, "structure": {"cell": {"a": 4.443, "b": 4.542, "c": 10.969}, "sites": [["Sr", "2a", 0, 0, 0], ["Ag", "2a", 0, 0, 0.3839], ["Ag", "2b", 0, 0.5, 0.7347], ["Ga", "2a", 0, 0, 0.6211], ["Al", "2b", 0, 0.5, 0.2492]], "relaxed_in": "r²SCAN", "starting_structure": "a calculated one from the Alexandria database"}, "ground_state": {"method": "r²SCAN", "program": "dft", "energy_above_hull_meV_per_atom": 55, "magnetic_order": "none"}, "notes_on_the_results": {"notes": ["The plasma frequency is 5.37 eV along b, 5.15 along c and 4.62 along a, with a root mean square of 5.05. On their own k-mesh, these sums have 0.32 states per eV and atom at the Fermi level.", "The resistivity times λ is 14.5 × 10⁻¹⁶ Ω m² along b, 17.2 along c and 18.4 along a, with a harmonic mean of 16.5."]}, "run_times": {"this_property": ["r²SCAN single point with band energies, 3 runs (5 atoms, 432 k-points): from 18 s (bands at 132 k-points) to 36 s (bands at 320 k-points) on 4 vCPUs (AMD EPYC), summing to 85 s.", "BoltzTraP2, band interpolation and Boltzmann transport, 2 runs (5 atoms, 4 bands): 11 s (132 irreducible k-points) and 11 s (322 irreducible k-points) on 4 vCPUs (AMD EPYC).", "Together these used 7.1 vCPU-minutes."]}}